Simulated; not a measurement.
{"formula": "Na2ScMoO4", "space_group": "P2/m", "property": "altermagnetism and spin splitting", "method": {"name": "r²SCAN+U (U = 2.7 eV on Mo)", "program": "dft", "known_error": "Its classing of a given order agreed with a second analysis for all 137 antiferromagnets in our tests, so it is as sure as the calculated order and structure."}, "notes": ["The remaining notes are on the crystal's structure and ground state.", "The gap in r²SCAN+U may be too narrow, but a U on Mo or W can also open a gap in a crystal that is really a metal.", "r²SCAN+U can choose the wrong magnetic order, or give one to a crystal that really has none."], "caution": "The crystal's structure or ground state is in some doubt; see the notes after the results.", "values": {"is_altermagnet": false, "largest_spin_moment_within_a_sphere_μB": 1.75}, "structure": {"cell": {"a": 5.483, "b": 3.149, "c": 5.7, "beta": 108.61}, "sites": [["Na", "1a", 0, 0, 0], ["Na", "1e", 0.5, 0.5, 0], ["Sc", "1f", 0, 0.5, 0.5], ["Mo", "1g", 0.5, 0, 0.5], ["O", "2m", 0.2315, 0, 0.7073], ["O", "2n", 0.2578, 0.5, 0.2888]], "relaxed_in": "r²SCAN+U (U = 2.7 eV on Mo)", "starting_structure": "a calculated one from the Alexandria database"}, "ground_state": {"method": "r²SCAN+U", "program": "dft", "energy_above_hull_meV_per_atom": 0, "magnetic_order": "antiferromagnetic"}, "notes_on_the_results": {"notes": ["In the calculated order, spins are opposed in all of the Mo–Mo pairs at 3.15 Å. The real crystal's pattern can be another.", "It isn't an altermagnet, since a translation takes one spin's atoms to the other's, which makes the two spins' bands the same at every k-point. None of the orders that were searched is one.", "The remaining notes are on the crystal's structure and ground state.", "A U works against bonds between atoms of Mo or W, and favours moments in their place. In this crystal, atoms of Mo or W have moments, and their polyhedra share edges or faces. Not all such neighbours really bond. But if these do, their moments, their couplings and the gap may be false, and a form with shorter bonds may be more stable. An oxide may also seem much more stable than it is: of 36 with such moments, the U lowered the energy above the hull in 28, and by over 100 meV per atom in 11."]}}